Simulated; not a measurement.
{"formula": "HfV5Mo6", "space_group": "Immm", "property": "orbital make-up of the electronic states", "method": {"name": "r²SCAN, with Löwdin's projections of the states", "program": "our DFT code", "known_error": "In our tests on 61 crystals, our DFT code and VASP agreed within 0.05 eV on a centre and 1 point on a share nine times in ten, but another choice of orbitals often changes a share by 10 to 60% of itself, and typically moves a centre by 0.1 eV, or by 0.3 for an early metal's d and 0.7 for a metal's p."}, "notes": ["Our DFT code projects the states on free atoms' orbitals, made orthogonal by Löwdin's method, and our own script averages over energy, so counts and shares are approximate.", "A shell's centre is the mean energy of the middle 80% of its filled states, over all its element's atoms, and its marks are the means around their 10% and 90% points. Its count includes its share of the bonds, so a formally empty shell has one too.", "Energies are from the Fermi level, and states are counted down to −17 eV. A shell may have gaps between its marks, so its centre is a mean and needn't be a level. Weight in a distant band can pull a mark far out, and the centre too.", "Densities of states are of both spins, and are converged to about 5%, except beside narrow peaks and in dips. Those at the Fermi level are averaged over about 0.1 eV, so beside a steep edge they take in its tail.", "The rest of the states lies in shells that aren't named, such as most elements' outer s, or in no orbital, as between the atoms. Most metals' empty p shells aren't projected on, so their neighbours' counts and shares take in part of that weight.", "These states are calculated without spin–orbit coupling, which would split Hf 5d."], "structure": {"cell": {"a": 4.398, "b": 6.212, "c": 13.086}, "sites": [["Hf", "2a", 0, 0, 0], ["V", "2d", 0.5, 0, 0.5], ["V", "4i", 0, 0, 0.3328], ["V", "4j", 0.5, 0, 0.1687], ["Mo", "4h", 0, 0.2386, 0.5], ["Mo", "8l", 0, 0.2557, 0.1714]], "relaxed_in": "r²SCAN", "starting_structure": "a calculated one from the Alexandria database"}, "values": {"filled_shells": {"Hf 5d": {"electrons_per_atom": 3.2, "centre_eV": -2.03, "lower_mark_eV": -3.8, "upper_mark_eV": -0.3}, "V 3d": {"electrons_per_atom": 3.8, "centre_eV": -1.54, "lower_mark_eV": -3.4, "upper_mark_eV": -0.3}, "Mo 4d": {"electrons_per_atom": 5.4, "centre_eV": -2.03, "lower_mark_eV": -3.7, "upper_mark_eV": -0.5}}, "states_at_the_fermi_level_per_eV_per_atom": 0.84, "mean_states_per_eV_per_atom_in_ranges_from_the_fermi_level": {"−1.5 to 0 eV": 1.4, "−0.3 to 0 eV": 1.25, "0 to 0.3 eV": 0.63, "0 to 1.5 eV": 0.59}, "shares_at_the_fermi_level_percent": {"Mo 4d": 40, "V 3d": 37, "Hf 5d": 6, "the rest": 17}, "states_at_the_fermi_level_per_eV_per_atom_of_its_element": {"Hf 5d": 0.65, "V 3d": 0.73, "Mo 4d": 0.67}}, "ground_state": {"method": "r²SCAN", "program": "our DFT code", "energy_above_hull_meV_per_atom": 86, "magnetic_order": "none"}, "notes_on_the_results": {"notes": ["Within 1.5 eV of the Fermi level the density of states, per eV and atom and averaged over about 0.1 eV, is highest (1.77) at −0.55 eV. It stays above half of that from −2.48 to −0.03 eV, which reaches beyond those 1.5 eV. Within 1.5 eV of the Fermi level it is lowest (0.44) at +0.80 eV."]}, "run_times": {"this_property": ["Our DFT code, r²SCAN single point with density of states (12 atoms, 9×9×9 k-mesh, 16×16×16 k-mesh for the density of states): 2.6 min on 16 vCPUs (Intel Xeon)."]}}